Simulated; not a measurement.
{"material": "amorphous In₄₄Ga₃₀Zr₂₆ oxide", "family": "amorphous oxide semiconductors", "design": {"base": "In", "second": "Zr", "second_percent": 26, "third": "Ga", "third_percent": 30, "fourth": null, "fourth_percent": 0}, "nominal_atomic_percent": {"Ga": 11.41, "In": 16.73, "O": 61.98, "Zr": 9.89}, "method": "The learned potential PET-MAD-S 1.6 cooled 6 melts of about 100 atoms (starting temperature 3600 to 4000 K) at 79 to 250 K/ps, with its pressure corrected to DFT's, to 45% of their starting temperature, and then to 300 K in a few ps. r²SCAN+rVV10 then relaxed each glass's atoms and volume at 0 K. Springs kept the hot anions from pairing. So fast a quench leaves more disorder than a real glass has, and the composition may really crystallise or unmix. VASP then calculated the cells in r²SCAN+rVV10 at one k-point, without spin. A cell counts as relaxed if no force is over 0.15 eV/Å. A learned potential proposes how the ions follow a strain or a field, and directions in which it slides are pinned. That can leave one cell's modulus a fifth too high. The moduli are Voigt's averages, an upper bound. Neighbours are counted within 1.32 times the cation's usual distance to its three nearest anions, and their means are over the cations. The mean bond length averages each kind of bond's median. The formation energy is from the elements' crystals and molecules, whose runs had their own cutoff and k-meshes, with no correction. The electrons' responses are plain r²SCAN's. The spectrum is of independent electrons on a finer mesh, with the empty bands raised by HSE06's shift. Tauc's line is fitted where α is 30,000 to 200,000 per cm, and no gap is given where it ends well below the cells' lowest transitions. The index is at 633 nm, from ε∞ in a finite field, with that spectrum's dispersion.", "check_against_measurements": {"summary": "Against measurements on dense films and bulk glasses of oxides and oxynitrides, this method's mean error, and its root-mean-square error in a change, were: density 1% low and 5% (45 cases); Young's modulus 18% low and 21% (29 cases); index 1% high and 3% (34 cases); dielectric constant κ 3% low and 37% (76 cases); Tauc gap 13% low and 23% (31 cases, and 1 with no value). Over amorphous materials of all sorts, they were 1% high and 2% for 50 bond lengths, and 1% high and 13% for 53 coordination numbers. No formation energy or thermal conductivity was compared.", "properties": {"density": {"bar": "met", "least_change_taken_as_resolved": "12%"}, "Young's modulus": {"bar": "missed, with an error in a change of 21% (23% among films), against a bar of 11% and 64% for predicting no change", "least_change_taken_as_resolved": "26%"}, "refractive index": {"bar": "missed, with an error in a change of 4.1% among films, against a bar of 3.5% and 19% for predicting no change", "least_change_taken_as_resolved": "7%"}, "dielectric constant κ": {"bar": "missed, with an error in a change of 37% (45% among films), against a bar of 15% and 90% for predicting no change", "least_change_taken_as_resolved": "57%"}, "mean bond length": {"bar": "missed, with an error in a change of 2.7% among films, against a bar of 2% and 22% for predicting no change", "least_change_taken_as_resolved": "4%"}, "mean coordination number": {"bar": "missed, with an error in a change of 13% (15% among films), against a bar of 10% and 69% for predicting no change", "least_change_taken_as_resolved": "17%"}}}, "density_g_per_cm3": {"mean": 5.961, "standard_error": 0.052, "cells": 6}, "youngs_modulus_gpa": {"mean": 117.43, "standard_error": 4.602, "cells": 6}, "refractive_index": {"mean": 2.056, "standard_error": 0.009, "cells": 4}, "static_dielectric_constant": {"mean": 16.049, "standard_error": 0.653, "cells": 4}, "mean_coordination": {"mean": 5.449, "standard_error": 0.058, "cells": 6}, "mean_bond_length_angstrom": {"mean": 2.078, "standard_error": 0.003, "cells": 6}, "formation_energy_ev_per_atom": {"mean": -2.383, "standard_error": 0.005, "cells": 6}, "reuss_lower_bound_on_youngs_modulus_gpa": 109.502, "neighbours": {"Ga": {"O": {"number": 4.515, "median_distance_angstrom": 1.884}}, "In": {"O": {"number": 5.57, "median_distance_angstrom": 2.153}}, "O": {"Ga": {"number": 0.83, "median_distance_angstrom": 1.884}, "In": {"number": 1.505, "median_distance_angstrom": 2.153}, "Zr": {"number": 1.008, "median_distance_angstrom": 2.126}}, "Zr": {"O": {"number": 6.322, "median_distance_angstrom": 2.126}}}, "notes_on_the_results": {"remarks": ["1 of the 6 melts showed Bragg peaks at first, and ended amorphous only when cooled again, faster.", "HSE06's highest filled and lowest empty levels at Γ, which may be a defect's, lie 3.21, 3.46, 3.46, 3.36 eV apart in the cells. It puts the six levels on each side of the gap 1.12 eV further apart, on average, than r²SCAN does.", "No Tauc gap is given, since the fitted line ends below the cells' lowest transitions.", "The cells' own indices are 2.041, 2.065, 2.077, 2.041, and those cells' mean density is 5.998 g/cm³."]}, "run_times": ["melt and quench on the learned potential PET-MAD-S 1.6 (with VASP's single points, to correct its pressure), 6 runs (97 to 100 atoms): 2,510 to 8,035 s each on 16 vCPUs (AMD EPYC, Intel Xeon).", "r²SCAN+rVV10 relaxation in VASP, 6 runs (97 to 100 atoms): 818 to 6,525 s each on 16 vCPUs (AMD EPYC, Intel Xeon).", "r²SCAN response to a field in VASP, 4 runs (100 atoms): 1,293 to 2,682 s each on 16 vCPUs (AMD EPYC, Intel Xeon).", "r²SCAN+rVV10 force constants in VASP, 4 runs (100 atoms): 1,305 to 3,976 s each on 16 vCPUs (AMD EPYC, Intel Xeon).", "r²SCAN+rVV10 elastic constants in VASP, 6 runs (97 to 100 atoms): 2,246 to 4,847 s each on 16 vCPUs (AMD EPYC, Intel Xeon).", "HSE06 levels in VASP, 4 runs (100 atoms): 245 to 439 s each on 16 vCPUs (AMD EPYC, Intel Xeon).", "r²SCAN optical spectrum in VASP, 4 runs (100 atoms): 1,304 to 2,381 s each on 16 vCPUs (AMD EPYC, Intel Xeon)."]}